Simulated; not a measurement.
{"fragment": "NiN", "formula": "NiN", "face": "Ni₂Al₃(10-11)", "about": "Part of a network of reactions for the thermal atomic layer deposition of Ni2Al3 on itself. The slab was cut from the crystal at rev-vdW-DF2's lattice (a = 4.023, c = 4.895 Å), and is 8.5 Å thick, with its lowest 56% of atoms held and Al outermost. In rev-vdW-DF2 it had the lowest surface energy of 27 endings of 9 low-index faces that aren't polar, each in its smallest cell, at chemical potentials midway between those of the film's equilibria with its two neighbouring solids. In rev-vdW-DF2's tests of this slab with Cl, CO and an adatom, a finer k-mesh than the energies' moved an energy of adsorption by up to 0.01 eV (0.9%), a wider cell (where the site was the same) by 0.01 eV (0.9%), and more held layers by 0.04 eV (2.9%), where the percentages are of those energies' mean size.", "method": "Plane-wave PAW DFT. rev-vdW-DF2 made the structures and vibrations, from starts that learned potentials proposed, and r²SCAN+rVV10, optB88-vdW and RPBE are single points on those structures. optB88-vdW is close kin to rev-vdW-DF2, so their agreement shows little, and RPBE has no dispersion, so it binds large fragments too weakly. A star marks what is adsorbed. Each fragment is alone in its cell on a clean face, where a film that grows is crowded and rough. Energies are electronic, with no zero-point energy unless they say so. The slab is Al60Ni30, with its lowest 50 atoms held, in a cell of 1.21 nm² by 22.5 Å, with a dipole correction. Its k-mesh is 2×2 shifted for structures and 3×3 for energies, which are extrapolated from a Gaussian smearing of 0.2 eV. Each energy had a search for lower electronic states. rev-vdW-DF2's also tested for a magnet, and the other methods have spin only where it found one. Free molecules and solids were relaxed in rev-vdW-DF2 too, in cells and meshes of their own, and each method has one cutoff for them and the slab. Atoms count as bonded within 1.22 times the sum of their covalent radii plus 0.1 Å, and hollows of different stacking aren't told apart. Wavenumbers are with the slab held still, so by the reduced mass the stretch of a bond to one of its atoms is too low, by up to about half where that atom is much the lighter.", "search": "The learned potential PET-MAD relaxed 40 starts, which were made by docking it at random sites. It then tried 16 changes to the lowest. Another learned potential relaxed 48 more starts. DFT relaxed 4 of the proposed structures.", "known_errors": ["Against 9 binding energies of H, O and small molecules on Ru, Rh and Ir, derived from measurements, the mean absolute error was 0.33 eV (29% of the mean size) in rev-vdW-DF2, 0.49 (43%) in r²SCAN+rVV10, 0.33 (29%) in optB88-vdW and 0.29 (25%) in RPBE. In rev-vdW-DF2, all of them were too strong. RPBE's error is mostly that of NH₃ and two alkanes, which it binds too weakly or not at all. In rev-vdW-DF2, 7 differences between them of over 0.2 eV (0.61 on average) were 25% off, and 100% had the right sign. So rev-vdW-DF2 missed our pass mark (0.2 eV and 25%, with differences under 50% off and 85% right in sign). Trends between faces are barely tested. No measured case had a halogen, a precursor or a large ligand, or was on Mo or a compound.", "In all 26 whole reactions that were checked against tabulated enthalpies (of metal halides, carbonyls and RuO₄), all four methods put the way from the gaseous precursor to the film too far uphill, by a mean 1.6 to 1.9 eV a molecule (47% to 57% of the mean size). Their spread doesn't show this error, and how it's shared among the steps is unknown.", "A random 75 early fragments were searched again, about three times as hard and from another seed. In rev-vdW-DF2 that found a state over 0.1 eV lower (3% of a mean formation energy) in 6 of them, by at most 0.8 eV. The larger ones among them had had about 50 to 65 starts on PET-MAD, where later ones have 112."], "first_starts_that_became_something_else_on_PET-MAD": {"Ni* + N*": 17}, "formation_energy_eV": {"reaction": "Ni(solid) + NH3(g) → NiN* + 1.5 H2(g)", "rev-vdW-DF2": 0.38, "r²SCAN+rVV10": 0.63, "optB88-vdW": 0.17, "RPBE": 0.61, "range": "0.46 eV, 103% of their mean size (0.46 eV without RPBE)", "signs": "agree"}, "in_rev-vdW-DF2": {"bonded": "Ni to 2 Al; N to 3 Al", "bonds_to_the_slab_Å": {"Ni1–Al(s)": [2.3, 2.33], "N2–Al(s)": [1.88, 1.9, 2.02]}, "own_bonds_Å": {"Ni1–N2": 1.81}, "bader_charge_e": -2.51, "bader_charges_e": {"Ni1": -0.42, "N2": -2.08}, "work_function_eV": {"clean": 3.87, "with_it": 3.93}, "largest_move_of_a_slab_atom_Å": 0.36, "wavenumbers_cm-1": "93 149 193 304 470 692", "poses_and_their_eV_above_it_on_the_structures_mesh": [["Ni to 2 Al; N to 3 Al", 0.0], ["Ni to 3 Al; N to 2 Al", 0.04], ["Ni to 4 Al and 1 Ni; N to 2 Al", 0.33]], "structure_Å": "Ni1 0.00 0.00 1.75; N2 -0.90 1.29 0.86; Al(s) 1.44 -0.21 -0.03; Al(s) -1.43 -0.44 -0.04; Al(s) -2.40 2.10 0.07; Al(s) 0.30 2.46 -0.03"}, "run_times": ["a search for a fragment's poses with the learned potential PET-MAD (92 atoms): 278 s on 16 vCPUs (Intel Xeon).", "relaxations with a learned potential, and not DFT (92 atoms): 4 s on one shared H100.", "rev-vdW-DF2 relaxation of a slab, 5 runs (90 to 92 atoms): 31 to 305 s each on 16 vCPUs (AMD EPYC, Intel Xeon).", "rev-vdW-DF2 single point on a slab, with a search for lower electronic states, 4 runs (90 to 92 atoms): 27 to 318 s each on 16 vCPUs (AMD EPYC, Intel Xeon).", "r²SCAN+rVV10 single point on a slab, with a search for lower electronic states, 2 runs (90 to 92 atoms): 103 to 115 s each on 16 vCPUs (AMD EPYC).", "optB88-vdW single point on a slab, with a search for lower electronic states, 2 runs (90 to 92 atoms): 38 to 43 s each on 16 vCPUs (AMD EPYC, Intel Xeon).", "RPBE single point on a slab, with a search for lower electronic states, 2 runs (90 to 92 atoms): 39 to 43 s each on 16 vCPUs (AMD EPYC, Intel Xeon).", "rev-vdW-DF2 force constants of an adsorbate by finite differences in the DFT code (92 atoms): 135 s on 16 vCPUs (AMD EPYC)."]}